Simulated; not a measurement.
{"formula": "BaSrSnGe", "space_group": "Amm2", "property": "Mössbauer parameters", "of": {"nucleus": "119Sn"}, "method": {"name": "r²SCAN", "program": "dft", "known_error": "In our tests its isomer shifts missed 27 measured ones by 0.12 mm/s on average, and its splittings were typically a quarter off, and too large for tin(II)."}, "notes": ["The parameters are for atoms at rest. Velocities are for the γ ray of 23.87 keV. The splitting has the sign of eQVzz, for the excited level's tabulated quadrupole moment Q of −132 mb (Stone, IAEA, INDC(NDS)-0833, 2021).", "The isomer shift is against CaSnO₃ or SnO₂, from the density at the nucleus by a straight line that is fitted to the measured shifts of 27 sites. How well it ranks similar crystals hasn't been tested.", "Spin–orbit coupling is left out, which can move the gradients at and beside Sn. In our tests it moved some heavy elements' by next to nothing, and Bi's in Bi₂Se₃ by over half."], "structure": {"cell": {"a": 4.424, "b": 5.095, "c": 12.191}, "sites": [["Ba", "2a", 0, 0, 0], ["Sr", "2b", 0.5, 0, 0.2706], ["Sn", "2a", 0, 0, 0.7088], ["Ge", "2b", 0.5, 0, 0.5667]], "relaxed_in": "r²SCAN", "starting_structure": "a calculated one from the Alexandria database"}, "values": {"sites": {"Sn": {"isomer_shift_mm_per_s": 1.97, "quadrupole_splitting_mm_per_s": 1.68, "Vzz_1e21_V_per_m2": -18.6, "asymmetry": 0.76, "Vzz_axis": "along b"}}}, "ground_state": {"method": "r²SCAN", "program": "dft", "energy_above_hull_meV_per_atom": 36, "magnetic_order": "none"}, "notes_on_the_results": {"notes": ["By Löwdin's projections, Sn's valence shell holds 1.33 s and 2.91 p electrons, of which the p orbital along the axis of Vzz holds 1.17 electrons, and the two across it 0.87 each on average. These counts move charge from anions to cations, so they compare only between sites with like neighbours, and to about 0.03 electron. In our tests such counts followed large changes of a gradient, but not always those of about 10%. In a few test crystals an s electron was worth about +3.6 mm/s of shift, and a p electron −0.4."]}, "run_times": {"this_property": ["r²SCAN single point with electric field gradients, 2 runs (4 atoms): 16 s (2,816 k-points) and 32 s (7,448 k-points) on 16 vCPUs (AMD EPYC).", "r²SCAN single point (4 atoms, 1,600 k-points): 47 s on 4 vCPUs (AMD EPYC).", "Together these used 16 vCPU-minutes."]}}